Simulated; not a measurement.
{"formula": "LiGaS2", "space_group": "Pna2_1", "property": "relaxed structure and ground state", "method": {"name": "r²SCAN+D3", "program": "dft", "in_general": "The crystal is relaxed with density functional theory in a plane-wave PAW code, using r²SCAN+D3, with spin. That is r²SCAN, a meta-GGA functional, with the D3(BJ) correction for dispersion forces. DFT starts from a learned potential's guess (PET-MAD or PET-OMat) where that lies near the starting structure, and from the starting structure too where the guess goes far. A few collinear magnetic orders are tried wherever a moment survives, and the relaxation keeps the starting symmetry unless such an order lowers it. All this is at 0 K, for perfectly ordered crystals, without zero-point energy, spin–orbit coupling or a Hubbard U. D3 adds an attraction between pairs of atoms, whose strength goes by their elements and their numbers of neighbours. It is used with Becke–Johnson damping and without its three-body term. D4 has one, but its pair terms differ too, since they depend on charges and have other fitted numbers. In the binding between layers, chains or molecules, that difference outweighed the triples in about half of 38 crystals that we compared. For some elements the pairs' strength can change abruptly with the number of neighbours, which put steps of up to 75 meV per atom in the energies of their measured crystals as we scaled the cells. Such steps turned up with Cr, Mn, Fe, Co, Ni, Ge, Mo, Tc, Ru, Pd, In, Sn, W, Re, Tl and Pb, though seldom with some of them."}, "structure": {"cell": {"a": 6.492, "b": 7.807, "c": 6.203}, "sites": [["Li", "4a", 0.0852, 0.1223, 0], ["Ga", "4a", 0.0743, 0.6259, 0.0037], ["S", "4a", 0.0674, 0.6175, 0.3711], ["S", "4a", 0.093, 0.1351, 0.3877]], "relaxed_in": "r²SCAN+D3", "starting_structure": "a measured one from the Crystallography Open Database", "before_relaxation": {"space_group": "Pna2_1", "cell": {"a": 6.513, "b": 7.863, "c": 6.218}, "sites": [["Li", "4a", 0.083, 0.123, 0], ["Ga", "4a", 0.0735, 0.626, 0.0068], ["S", "4a", 0.0662, 0.6164, 0.3734], ["S", "4a", 0.0944, 0.1367, 0.392]]}}, "values": {"volume_Å3_per_atom": 19.65, "density_g_per_cm3": 2.97, "formation_energy_eV_per_atom": -1.207, "band_gap_eV": 3.74, "least_direct_gap_eV": 3.74, "magnetic_order": "none"}, "measured": ["Measured at an unlisted temperature: a = 6.513 Å, b = 7.863 Å and c = 6.218 Å (Isaenko et al., Crystal Research and Technology 38, 379, 2003; COD 1531588). The relaxed volume is 1.3% smaller. In the measured cell, the relaxed fractional coordinates put every atom within 0.03 Å of its measured place."], "notes_on_the_results": {"notes": ["Relaxed LiGaS₂: space group Pna2_1, 16 atoms in the primitive cell, 19.65 Å³ per atom, 2.97 g/cm³", "Neighbours: Li has 4 S at 2.39 to 2.42 Å [LiS₄ tetrahedron, angles 107 to 114°]. Ga has 4 S (1 at 2.27 and 3 at 2.28 Å) [GaS₄ tetrahedron]. S1 has 2 Ga at 2.27 and 2.28 Å and 2 Li at 2.39 and 2.40 Å. S2 has 2 Ga at 2.28 Å and 2 Li at 2.41 and 2.42 Å. The shortest Li–Ga distance is 3.72 Å, Ga–Ga 3.78 Å and Li–Li 3.81 Å.", "Formation energy: −1.207 eV per atom, from bcc Li (space group Im-3m), α-Ga (space group Cmce) and orthorhombic S₈ (space group Fddd).", "Magnetism: no moments survive from a start with parallel spins.", "Band gap (r²SCAN+D3): 3.74 eV, direct, at Γ."]}, "run_times": {"this_calculation": ["r²SCAN+D3 single point, 2 runs (16 atoms): 11 s (36 k-points, spin-polarised) and 13 s (120 k-points) on 4 vCPUs (AMD EPYC).", "r²SCAN+D3 relaxation (16 atoms, 36 k-points, 6 steps): 12 s on 4 vCPUs (AMD EPYC).", "r²SCAN+D3 single point with band energies (16 atoms, 36 k-points, bands at 55 k-points): 8 s on 16 vCPUs (AMD EPYC).", "r²SCAN+D3 single point with band energies (16 atoms, 36 k-points, bands at 26 k-points): 11 s on 4 vCPUs (AMD EPYC).", "s-dftd3, D3 dispersion energies at several volumes (16 atoms): 1 s on 4 vCPUs (AMD EPYC).", "Together these used 5.3 vCPU-minutes."]}}